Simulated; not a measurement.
{"formula": "YMoO3", "space_group": "Pnma", "property": "lattice thermal conductivity", "of": {"temperature_K": 600}, "method": {"name": "the phonons' Boltzmann equation with three-phonon, four-phonon and isotope scattering but none by spins, and wave-like tunnelling between branches, on forces from r²SCAN+U", "program": "The DFT code, phono3py 4.13 and FourPhonon 1.3, with our own scripts for the force constants", "known_error": "In our tests near 300 K, some in PBEsol, crystals that were too anharmonic for this method or had imaginary modes came out at 0.3 to 4 times the measured value."}, "notes": ["The crystal is taken as perfectly ordered, and any mixing of its elements on one kind of site, as in a solid solution, would usually lower the conductivity, and greatly if their masses differ widely.", "The forces are those of the antiferromagnetic state that was calculated, at 0 K. Heat that the spins carry is left out, and so is their scattering of phonons. That scattering would lower the lattice's part, above all where the spins are disordered. In our test at 300 K, MnF₂, MnO and MnTe, and NiO and Fe₂O₃ with a U, came out at 0.7 to 1.4 times their measured conductivities, but Cr₂O₃ at 3.4 times.", "An element's sites are numbered in the order in which the structure lists them.", "Wavevectors q are in the reciprocal axes of the conventional cell.", "The remaining notes are on the crystal's structure and ground state.", "The gap in r²SCAN+U may be too narrow, but a U on Mo or W can also open a gap in a crystal that is really a metal.", "r²SCAN+U can choose the wrong magnetic order, or give one to a crystal that really has none."], "caution": "Some of these results are doubtful; see the notes after them.", "structure": {"cell": {"a": 5.802, "b": 7.851, "c": 5.432}, "sites": [["Y", "4c", 0.0679, 0.25, 0.4791], ["Mo", "4a", 0, 0, 0], ["O", "4c", 0.4348, 0.25, 0.6371], ["O", "8d", 0.1915, 0.5669, 0.6839]], "relaxed_in": "r²SCAN+U (U = 2.7 eV on Mo)", "starting_structure": "a calculated one from the Alexandria database"}, "values": {"conductivity_W_per_m_K": null}, "ground_state": {"method": "r²SCAN+U", "program": "dft", "energy_above_hull_meV_per_atom": 0, "magnetic_order": "antiferromagnetic"}, "notes_on_the_results": {"notes": ["The conductivity isn't settled, since at 600 K the calculated widths of its phonons are on average 15.3% of their frequencies, counting none as over 100%, and we trust this perturbation theory only up to 8%. Without four-phonon scattering, whose calculated rates are unsure once they are so high, the mean width would be 8.2%. The fitted force constants give no imaginary phonon.", "The solution itself came to 1.29 W/(m K), as a mean over directions. That and the figures below may be far off, and count as no values. In our tests, crystals that were too anharmonic mostly came out at 0.4 to 0.9 times their measured conductivities, but CuI at 4 times. The force constants were fitted to the forces in 70 randomly displaced supercells, with Born charges found by perturbation theory with PBEsol+U, on the crystal as relaxed in that, with a U of 4.38 eV on Mo.", "By direction, the solution came to 1.34 W/(m K) along a, 1.40 along b and 1.14 along c.", "The heat capacity is 3.14 MJ/(m³ K). In displacements as large as classical thermal motion's, the cubic forces are 22% of the harmonic ones. The strongest bonds set that figure, which says little of a loosely held atom. Over all the modes, most of which carry little heat, the phonons' widths are on average 15.3% of their frequencies, and would be 8.2% without four-phonon scattering. Four-phonon collisions make 37% of the scattering of those that carry the heat.", "Half of the heat is carried by phonons below 136 cm⁻¹, and nine tenths below 526, in a spectrum that reaches 684. Half is carried by free paths of over 0.61 nm, in modes that hold 4.5% of the heat capacity. Half is carried by phonons that are faster than 2.2 km/s, and half by those that live longer than 0.33 ps. These medians follow whichever modes still carry the heat, so more scattering can raise them.", "By frequency, in steps of 100 cm⁻¹ from zero, the shares of the heat are 45, 16, 14, 7, 4 and 13%, with 2% above 600. By branch, counted from the lowest at each wavevector, the first 6 carry 15, 14, 10, 3, 3 and 1%, and the other 54 together 54%.", "These are the 8 modes with the largest shares of the heat on this mesh of 315 wavevectors, each with its number of equivalent wavevectors, its frequency, speed and lifetime, and their joint share: branch 1 at q = (0, 1/5, 0), ×2, 25 cm⁻¹, 3.0 km/s, 12 ps, 3.9%; branch 2 at q = (0, 1/5, 0), ×2, 30 cm⁻¹, 3.5 km/s, 7.4 ps, 3.5%; branch 1 at q = (1/7, 0, 0), ×2, 29 cm⁻¹, 3.4 km/s, 7.3 ps, 3.0%; branch 3 at q = (1/7, 0, 0), ×2, 62 cm⁻¹, 7.3 km/s, 1.4 ps, 2.7%; branch 1 at q = (1/7, 1/5, 1/9), ×8, 43 cm⁻¹, 2.9 km/s, 2.5 ps, 2.3%; branch 3 at q = (0, 1/5, 0), ×2, 51 cm⁻¹, 5.5 km/s, 1.9 ps, 2.2%; branch 2 at q = (1/7, 0, 1/9), ×4, 36 cm⁻¹, 3.4 km/s, 3.2 ps, 2.2%; branch 1 at q = (0, 1/5, 1/9), ×4, 35 cm⁻¹, 3.0 km/s, 2.8 ps, 1.5%. The modes nearest Γ also stand for the longer waves that the mesh misses, so their shares, and those of the lowest frequencies, depend on the mesh. The four-phonon rates are sampled at random, so the lifetime and share of a mode that is scattered mostly that way can be far off.", "It would be 46% higher without four-phonon scattering, the same with one isotope of each element, and the same by relaxation times, which treat every collision as resisting the flow. Tunnelling between modes gives 56% of it, or 0.72 W/(m K), which is left out of the shares of the heat above. Our own correction for the longest sound waves, which phono3py's mesh samples poorly, gives 6% of the conductivity. In grains of 100 nm, whose walls scatter every phonon, it is 1.26 W/(m K), or 98% as much. Of the heat in those grains, tunnelling aside, half is carried below 153 cm⁻¹ and nine tenths below 527, and the lowest three branches carry 36%. With the bulk crystal's tunnelling, the conductivity within such a grain is 1.31 W/(m K) along a, 1.34 along b and 1.13 along c. Tunnelling isn't calculated again for the mean values without four-phonon scattering, with one isotope of each element and in grains, but is held at 0.72 W/(m K).", "By the fitted force constants, the lowest optical mode at Γ is 66 cm⁻¹, with 39% of its kinetic energy on Y, 37% on O (36% on O2) and 24% on Mo; and the lowest mode of the waves that double the cell, at q = (0, 0, 1/2), is 48 cm⁻¹, moving the atoms mostly along b, with 47% of its kinetic energy on O (43% on O2), 29% on Y and 25% on Mo.", "At 600 K its phonons are strongly damped. Heat then also shifts their frequencies, which is left out, and can change the value by a third or more.", "A separate calculation of its harmonic spectrum, by frozen waves, found no imaginary mode at its own wavevectors.", "The remaining notes are on the crystal's structure and ground state.", "Learned potentials relaxed some other structures of this formula and put them higher, and DFT didn't calculate them, so one may still be lower."]}, "run_times": {"this_property": ["Drawing of randomly displaced supercells: 2 s on 4 vCPUs (AMD EPYC).", "r²SCAN+U single point, 22 runs (spin-polarised): from 38 s to 4.3 min (both of those: 60 atoms, 2×2×2 k-mesh) on 4 vCPUs, summing to 30 min.", "r²SCAN+U single point, 49 runs (spin-polarised): from 13 s (80 atoms, 4 k-points) to 1.9 min (100 atoms, 4 k-points) on 16 vCPUs, summing to 21 min.", "r²SCAN+U single point, 3 runs (spin-polarised): from 3 s (100 atoms, 4 k-points) to 4 s (80 atoms, 2×2×2 k-mesh) on one H100 GPU, summing to 10 s.", "PBEsol+U single point, 2 runs (20 atoms, spin-polarised): 9 s (36 k-points) and 22 s (160 k-points) on 4 vCPUs.", "PBEsol+U relaxation (20 atoms, 36 k-points, spin-polarised, 6 steps): 15 s on 4 vCPUs (AMD EPYC 9R45).", "PBEsol+U single point with band energies, 2 runs (20 atoms, 160 k-points, spin-polarised): 50 s (bands at 100 k-points) and 96 s (bands at 20 k-points) on 4 vCPUs (Intel Xeon).", "PBEsol+U DFPT permittivity and Born charges with their ground state (20 atoms, 72 k-points, 288-point k-mesh for the field's response in a reduced basis, spin-polarised): 2.4 min on 16 vCPUs (AMD EPYC).", "phono3py and FourPhonon, phonon Boltzmann transport with three-phonon scattering and randomly sampled four-phonon processes, after a fit of force constants to given forces (20 atoms, 315 three-phonon q-points): 4.7 min on 16 vCPUs (AMD EPYC).", "Together these used 9.7 vCPU-hours and 10 s of an H100."]}}